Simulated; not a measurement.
{"formula": "La2MoO6", "space_group": "I4_1/acd", "property": "point defect", "of": {"defect": "La on Mo's site"}, "method": {"name": "r²SCAN supercell at one k-point, searched from several starting structures in PBEsol, corrected for its size, and set against HSE06's band edges", "program": "VASP 6.6.1, with our DFT code for the band edges and the permittivity, and pydefect 0.10.1 for the correction", "known_error": "This sort of defect wasn't checked systematically, but donors' levels deeper than 0.1 eV were 0.4 eV from measured ones on average, and anion vacancies' 0.6 eV; formation energies were 0.5 eV off for Schottky and Frenkel pairs, nearly all in halides, and a like calculation of neutral oxygen vacancies was 0.8 eV off."}, "notes": ["Charges from −1 to −3 were calculated, in a supercell of 144 atoms whose images lie 11.6 Å apart. There, at one mean-value k-point, away from Γ, VASP relaxed nine defect structures with PBEsol, and then, with r²SCAN, the best at each charge that the defect held. A relaxation stops, often at its first step in the second functional, once it is predicted to gain under 4 meV more in the first or 8 meV in the second, and that gain is counted. One that runs out of steps may have up to 50 meV left. The size correction (after Kumagai and Oba) uses a static permittivity of 13.6 to 15.5 by axis.", "Each charge's spin was chosen at a k-point that splits degenerate levels, and in PBEsol unless another came close there, so a higher one may be the true one. Only the nearest neighbours are listed, so longer bonds may be left out.", "The remaining notes are on the crystal's structure and ground state.", "In a wide-gap oxide of Ti, V, Nb, Ta, Mo or W, the gap in r²SCAN is typically 0 to 15% below the measured edge of absorption, by our tests."], "caution": "Some of these results are doubtful; see the notes after them.", "structure": {"origin_choice": 2, "cell": {"a": 5.8, "c": 32.116}, "sites": [["La", "16d", 0, 0.25, 0.0385], ["Mo", "8a", 0, 0.25, 0.375], ["O", "16e", 0.2439, 0, 0.25], ["O", "32g", 0.1667, 0.0816, 0.8398]], "relaxed_in": "r²SCAN", "starting_structure": "a calculated one from the Materials Project"}, "values": {"stable_charges": null, "transition_levels": null, "formation_energy_with_fermi_level_at_valence_band_top_eV": null, "formation_energy_with_fermi_level_in_mid_gap_eV": null}, "ground_state": {"method": "r²SCAN", "program": "our DFT code", "energy_above_hull_meV_per_atom": 0, "magnetic_order": "none"}, "notes_on_the_results": {"notes": ["The band edges are HSE06's, by our DFT code, 4.0 eV apart. Aligned by the mean electrostatic potential, HSE06's valence-band top lies 0.62 eV below r²SCAN's, and its conduction-band bottom 0.33 eV above r²SCAN's, whose gap is 3.05 eV with the supercell's settings. Unless it is said below, a deep level stays put while those edges move, so its depth changes by that edge's shift.", "The defect's levels aren't settled, since at a charge of −1 a run didn't finish or didn't settle.", "The study goes on without counting those runs of the defect, so none of the numbers below is settled. As the Fermi level rises through the gap, the defect's charge goes from 0 to −1, then −2, then −3. (0/−1) isn't settled: at a charge of 0, a further hole may well be held like the one before it, but this method can't show by how much. (−1/−2) lies 1.11 eV above the valence-band top and 2.89 eV below the conduction-band bottom. (−2/−3) lies 1.37 eV above the valence-band top and 2.63 eV below the conduction-band bottom. It isn't known whether the defect can turn positive.", "At a charge of −3, it has 8 O at 2.35 to 2.69 Å, where Mo had 4 O at 1.78 Å. At a charge of −2, with one unpaired electron and 79% of the atoms' spin on two O, it has 8 O at 2.30 to 2.74 Å, where Mo had 4 O at 1.78 Å. At a charge of −1, with two unpaired electrons and 54% of the atoms' spin on two O, it has 8 O at 2.31 to 2.68 Å, where Mo had 4 O at 1.78 Å.", "Formation energy, not settled: 1.32 eV with the Fermi level in mid-gap (4.68 eV or less at the valence-band top and −4.68 eV at the conduction-band bottom), under the conditions of growth that favour the defect most, with chemical potentials, counted from the elements at 0 K, of −7.56 eV for La and −6.90 eV for Mo, in equilibrium with O₂ gas at 1000 K and 1 bar and solid La₂O₃ from the Materials Project. Under the conditions that favour it least, it costs 4.16 eV more. Where the energy is below zero, the defect would form until it had moved the Fermi level.", "At a charge of −2 the defect can capture an electron from the conduction-band bottom, which frees 2.63 eV. Its luminescence isn't settled, since its levels aren't, so these numbers are only for information. The atoms then move, by 3.9 amu^½ Å in mass-weighted distance, and give 1.25 eV to phonons, so the emission peaks at 1.38 eV. Of that relaxation, 0.26 eV is the correction for the cell's size, mostly for the ions' polarisation beyond it. The motion and its forces are only those within the cell. By the forces that set off that motion, the phonons' mean energy is 52 meV, and so the Huang–Rhys factor is 24. That makes the band 0.60 eV wide at half its height in the cold, and 0.69 eV at 300 K. The two states' parabolas cross 0.38 eV up, which is the classical barrier to capture without light. Any error in HSE06's gap passes into these energies.", "At a charge of −1 at least one starting structure didn't settle, or rearranged the whole cell, and is left out. Where La has a partly filled d or f shell, its levels are less sure, since r²SCAN misplaces such a shell."]}, "run_times": {"this_property": ["Our DFT code, r²SCAN single point (36 atoms, 25 k-points): 23 s on 4 vCPUs (AMD EPYC).", "Our DFT code, HSE06 single point with band energies (36 atoms, 25 k-points, bands at 3 k-points): 5.9 min on 16 vCPUs (AMD EPYC).", "Our DFT code, r²SCAN single point with band energies (36 atoms, 49 k-points, bands at 4 k-points): 15 s on 16 vCPUs (AMD EPYC).", "Our DFT code, r²SCAN DFPT Γ-point phonons, permittivity and Born charges with their ground state (36 atoms, 25 k-points, further k-points of its own for the field's response): 2.3 min on 16 vCPUs (AMD EPYC).", "pydefect, finite-size charge corrections, 13 runs: 2 to 5 s each on 4 vCPUs, summing to 40 s.", "Its runs, timed or not, include those on the perfect crystal, and any on an element, but not those behind its hull of competing phases."]}}